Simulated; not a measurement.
{"formula": "La6CoGe2S14", "space_group": "P3", "property": "electric field gradients and quadrupole couplings", "method": {"name": "r²SCAN", "program": "dft", "known_error": "In our tests on 74 crystals, none a known magnet or with a U, 83 quadrupole couplings lay typically 10% from the measured ones, but small ones can be far off, and in four salts with nearly degenerate d orbitals Fe's Mössbauer splittings were mostly 1.6 to 3 times too large."}, "notes": ["The gradients are for atoms at rest. Vzz is the tensor's principal value of largest size. A coupling is the size of eQVzz/h, for the isotope's tabulated quadrupole moment Q (Stone, IAEA, INDC(NDS)-0833, 2021). A site's number counts its element's sites in the structure's order.", "The gradients are those of the magnetic state, whose order, uneven filling of the orbitals or slight distortion can give a site a gradient or an asymmetry that the structure's symmetry forbids. Where it makes a site's atoms differ, the largest is given. An NQR line leaves out the hyperfine field of that order, which would split it.", "The remaining notes are on the crystal's structure and ground state.", "r²SCAN can choose the wrong magnetic order, or give one to a crystal that really has none."], "caution": "Some of these results are doubtful; see the notes after them.", "values": {"sites": {"La1": {"Vzz_1e21_V_per_m2": 8.35, "asymmetry": 0.89, "isotope": "139La", "quadrupole_coupling_size_MHz": 41.6, "highest_NQR_line_MHz": 8.15}, "La2": {"Vzz_1e21_V_per_m2": -10.0, "asymmetry": 0.95, "isotope": "139La", "quadrupole_coupling_size_MHz": 49.9, "highest_NQR_line_MHz": 9.64}, "Co": {"Vzz_1e21_V_per_m2": 10.7, "asymmetry": 0.0, "Vzz_axis": "along c", "isotope": "59Co", "quadrupole_coupling_size_MHz": 109, "highest_NQR_line_MHz": 23.4}, "Ge1": {"Vzz_1e21_V_per_m2": -2.17, "asymmetry": 0.0, "isotope": "73Ge", "quadrupole_coupling_size_MHz": 10.3, "highest_NQR_line_MHz": 1.71}, "Ge2": {"Vzz_1e21_V_per_m2": -2.65, "asymmetry": 0.0, "isotope": "73Ge", "quadrupole_coupling_size_MHz": 12.6, "highest_NQR_line_MHz": 2.09}, "S1": {"Vzz_1e21_V_per_m2": 13.4, "asymmetry": 0.0, "isotope": "33S", "quadrupole_coupling_size_MHz": 22.5, "highest_NQR_line_MHz": 11.3}, "S2": {"Vzz_1e21_V_per_m2": 13.7, "asymmetry": 0.0, "isotope": "33S", "quadrupole_coupling_size_MHz": 23.0, "highest_NQR_line_MHz": 11.5}, "S3": {"Vzz_1e21_V_per_m2": 4.49, "asymmetry": 0.26, "isotope": "33S", "quadrupole_coupling_size_MHz": 7.53, "highest_NQR_line_MHz": 3.81}, "S4": {"Vzz_1e21_V_per_m2": 13.7, "asymmetry": 0.07, "isotope": "33S", "quadrupole_coupling_size_MHz": 23.0, "highest_NQR_line_MHz": 11.5}, "S5": {"Vzz_1e21_V_per_m2": 4.33, "asymmetry": 0.35, "isotope": "33S", "quadrupole_coupling_size_MHz": 7.26, "highest_NQR_line_MHz": 3.7}, "S6": {"Vzz_1e21_V_per_m2": 13.6, "asymmetry": 0.1, "isotope": "33S", "quadrupole_coupling_size_MHz": 22.9, "highest_NQR_line_MHz": 11.4}}}, "structure": {"cell": {"a": 10.347, "c": 5.85}, "sites": [["La", "3d", 0.1266, 0.3549, 0], ["La", "3d", 0.3555, 0.2302, 0.4986], ["Co", "1a", 0, 0, 0.7328], ["Ge", "1b", "1/3", "2/3", 0.5854], ["Ge", "1c", "2/3", "1/3", 0.0792], ["S", "1b", "1/3", "2/3", 0.2129], ["S", "1c", "2/3", "1/3", 0.7071], ["S", "3d", 0.0836, 0.2401, 0.4997], ["S", "3d", 0.1073, 0.5849, 0.7324], ["S", "3d", 0.2396, 0.1533, 0.9664], ["S", "3d", 0.5206, 0.1076, 0.2272]], "relaxed_in": "r²SCAN", "starting_structure": "a guess, made by putting other elements into another crystal's structure, and relaxing or resizing it with learned potentials"}, "ground_state": {"method": "r²SCAN", "program": "dft", "energy_above_hull_meV_per_atom": 0, "magnetic_order": "ferromagnetic", "kind_of_order_is_decided_in_this_method": false}, "notes_on_the_results": {"notes": ["By Löwdin's projections, Co's d orbitals hold 7.40 electrons, and dxy + dx²−y² − (dxz + dyz)/2 − dz² is +0.41, with z along the axis of Vzz. These counts move charge from anions to cations, so they compare only between sites with like neighbours, and to about 0.03 electron. A positive imbalance makes Vzz more positive, but uneven p orbitals, which aren't counted, often outweigh it.", "Where the asymmetry is near 1, Vzz's sign and axis say little.", "The remaining notes are on the crystal's structure and ground state.", "The magnetic order is undecided, since the lowest states are too close to rank with confidence.", "Without a U, the gap in r²SCAN of a compound with moments on an open d shell can be several times too narrow."]}, "run_times": {"this_property": ["r²SCAN single point with electric field gradients (23 atoms, 128 k-points, spin-polarised): 63 s on 16 vCPUs (AMD EPYC).", "r²SCAN single point (23 atoms, 128 k-points, spin-polarised): 95 s on 16 vCPUs (AMD EPYC).", "Together these used 42 vCPU-minutes."]}}